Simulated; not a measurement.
{"formula": "NiMn3Sn2(PO4)6", "space_group": "P1", "property": "Mössbauer parameters", "of": {"nucleus": "119Sn"}, "method": {"name": "r²SCAN", "program": "dft", "known_error": "In our tests its isomer shifts missed 27 measured ones by 0.12 mm/s on average, and its splittings were typically a quarter off, and too large for tin(II)."}, "notes": ["The parameters are for atoms at rest. Velocities are for the γ ray of 23.87 keV. They are calculated without the U, on the structure and in the magnetic order that r²SCAN+U gave. The splitting has the sign of eQVzz, for the excited level's tabulated quadrupole moment Q of −132 mb (Stone, IAEA, INDC(NDS)-0833, 2021). A site's number counts its element's sites in the structure's order.", "The hyperfine field rests on the calculated magnetic order, leaves out its orbital and dipolar parts, and isn't given as a value. At Sb in Pd₂MnSb it was 15% too large (Phys. Rev. C 13, OSTI 7362589).", "The isomer shift is against CaSnO₃ or SnO₂, from the density at the nucleus by a straight line that is fitted to the measured shifts of 27 sites. How well it ranks similar crystals hasn't been tested.", "Spin–orbit coupling is left out, which can move the gradients at and beside Sn. In our tests it moved some heavy elements' by next to nothing, and Bi's in Bi₂Se₃ by over half.", "The gradients are those of the magnetic state, whose order, uneven filling of the orbitals or slight distortion can give a site a gradient or an asymmetry that the structure's symmetry forbids.", "Where the asymmetry is near 1, the signs and Vzz's axis say little.", "The remaining notes are on the crystal's structure and ground state.", "In our tests on oxides, the gap in r²SCAN with a U missed measured ones by 0.5 eV on average, and was about as often too wide as too narrow.", "r²SCAN+U can choose the wrong magnetic order, or give one to a crystal that really has none.", "With a U, an order of the d orbitals can distort a crystal far more than it really does."], "caution": "The crystal's structure or ground state is in some doubt; see the notes after the results.", "structure": {"cell": {"a": 8.301, "b": 8.436, "c": 8.547, "alpha": 61.14, "beta": 62.31, "gamma": 62.08}, "sites": [["Ni", "1a", 0, 0, 0], ["Mn", "1a", 0.3121, 0.2892, 0.2994], ["Mn", "1a", 0.5038, 0.4938, 0.4952], ["Mn", "1a", 0.7977, 0.793, 0.7981], ["Sn", "1a", 0.1506, 0.1449, 0.1477], ["Sn", "1a", 0.6505, 0.6431, 0.6471], ["P", "1a", 0.1026, 0.6904, 0.3919], ["P", "1a", 0.1946, 0.6031, 0.8989], ["P", "1a", 0.399, 0.0907, 0.7008], ["P", "1a", 0.6011, 0.8896, 0.1983], ["P", "1a", 0.7059, 0.3923, 0.0878], ["P", "1a", 0.8995, 0.1907, 0.5991], ["O", "1a", 0.0444, 0.2077, 0.3971], ["O", "1a", 0.0478, 0.6488, 0.812], ["O", "1a", 0.088, 0.8965, 0.2451], ["O", "1a", 0.1378, 0.5454, 0.319], ["O", "1a", 0.1558, 0.751, 0.9698], ["O", "1a", 0.2066, 0.3968, 0.0465], ["O", "1a", 0.2553, 0.0741, 0.9023], ["O", "1a", 0.2568, 0.6423, 0.4715], ["O", "1a", 0.33, 0.1074, 0.559], ["O", "1a", 0.3956, 0.042, 0.2162], ["O", "1a", 0.4021, 0.5801, 0.7508], ["O", "1a", 0.4696, 0.2529, 0.6446], ["O", "1a", 0.5617, 0.3254, 0.0999], ["O", "1a", 0.5641, 0.889, 0.7207], ["O", "1a", 0.5763, 0.7295, 0.4046], ["O", "1a", 0.6396, 0.8151, 0.0534], ["O", "1a", 0.6581, 0.457, 0.2435], ["O", "1a", 0.7308, 0.5553, 0.8855], ["O", "1a", 0.7357, 0.3954, 0.5767], ["O", "1a", 0.7507, 0.9566, 0.1747], ["O", "1a", 0.8218, 0.0366, 0.6483], ["O", "1a", 0.8976, 0.7103, 0.5422], ["O", "1a", 0.9112, 0.2413, 0.071], ["O", "1a", 0.9656, 0.1669, 0.7463]], "relaxed_in": "r²SCAN+U (U = 2.4 eV on Ni and 1.7 eV on Mn)", "starting_structure": "a calculated one from the Alexandria database"}, "values": {"sites": {"Sn1": {"isomer_shift_mm_per_s": -0.07, "quadrupole_splitting_mm_per_s": -0.7, "Vzz_1e21_V_per_m2": 7.72, "asymmetry": 0.76, "Vzz_axis": "at 84° to its shortest bond (to O)", "contact_hyperfine_field_T": null}, "Sn2": {"isomer_shift_mm_per_s": 0.13, "quadrupole_splitting_mm_per_s": 1.02, "Vzz_1e21_V_per_m2": -10.8, "asymmetry": 0.94, "Vzz_axis": "at 20° to its shortest bond (to O)", "contact_hyperfine_field_T": null}}, "mean_isomer_shift_mm_per_s": 0.03}, "ground_state": {"method": "r²SCAN+U", "program": "dft", "energy_above_hull_meV_per_atom": 109, "magnetic_order": "antiferromagnetic"}, "notes_on_the_results": {"notes": ["At Sn1 the calculation gives a contact hyperfine field of size 4.8 T.", "At Sn2 the calculation gives a contact hyperfine field of size 2.5 T.", "By Löwdin's projections, Sn1's valence shell holds 0.80 s and 1.36 p electrons, of which the p orbital along the axis of Vzz holds 0.44 electrons, and the two across it 0.46 each on average; Sn2's valence shell holds 0.84 s and 1.34 p electrons, of which the p orbital along the axis of Vzz holds 0.48 electrons, and the two across it 0.43 each on average. These counts move charge from anions to cations, so they compare only between sites with like neighbours, and to about 0.03 electron. In our tests an imbalance of under 0.2 electron followed the gradient poorly. In a few test crystals an s electron was worth about +3.6 mm/s of shift, and a p electron −0.4.", "The remaining notes are on the crystal's structure and ground state.", "The crystal's relaxation began in space group R3 with 36 atoms in the primitive cell, and didn't keep that symmetry.", "The electrons with a U may settle in several states, and this is the lowest that a search found in this cell."]}, "run_times": {"this_property": ["r²SCAN single point, 3 runs (72 atoms, spin-polarised): from 2.6 min (12 k-points) to 15 min (60 k-points) on 16 vCPUs (AMD EPYC), summing to 30 min.", "r²SCAN single point with electric field gradients (72 atoms, 60 k-points, spin-polarised): 11 min on 16 vCPUs (AMD EPYC).", "Together these used 11 vCPU-hours."]}}